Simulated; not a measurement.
{"series": "The Σ29 (423)[11-2] symmetric tilt boundary in rock salt crystals", "what_changes": "the crystal", "about": "These values are gathered from the members' own records, and the series may have further members that aren't given here. A pair of members is compared in the methods that have both. The methods disagree on it if two put it in opposite orders, each by more than any stated margin, and it's otherwise too close to tell if one is within that margin. Signs are counted likewise. A percentage is null where the mean size is within the margin. Agreement between methods doesn't show that they're right.", "quantities": [{"quantity": "the boundary's energy, in J/m²", "methods_and_checks": [{"for": ["MgO"], "about": "DFT at 0 K in the DFT code, on the lowest form that a search with potentials found, but for any that was set aside. r²SCAN relaxed it, and HSE06 and PBEsol are single points, scaled to their own bulk volumes. The boundary has the crystal's own composition. The parted faces keep the boundary's repeat, or a small multiple of it, with no larger reconstruction, and may keep part of the boundary. A larger repeat or a further search may find a weaker cut. Too few measurements could be compared to pass or fail our energies of oxides' boundaries. The mean error of r²SCAN was 0.83 J/m² for 2 loosely measured polycrystals, MgO and Al₂O₃ (45% of their size). Two or three ordered boundaries stood for each."}, {"for": ["TiN"], "about": "DFT at 0 K in the DFT code, on the lowest form that a search with potentials found, but for any that was set aside. r²SCAN relaxed it, and PBEsol and RPBE are single points, scaled to their own bulk volumes. The boundary has the crystal's own composition. The parted faces keep the boundary's repeat, with no larger reconstruction, and may keep part of the boundary. A larger repeat or a further search may find a weaker cut. Our energies of conducting compounds' boundaries have no lab check, as we found no usable measurement."}], "members": [{"member": "MgO", "r²SCAN": 2.413, "HSE06": 2.349, "PBEsol": 2.268}, {"member": "TiN", "r²SCAN": 2.505, "PBEsol": 2.598, "RPBE": 2.13}], "agreement": {"margin": 0.02, "all methods": {"on_each_member's_sign": {"agree": 2, "disagree": 0}, "on_each_pair's_order": {"agree": 1, "disagree": 0}}, "PBEsol against r²SCAN": {"on_each_member's_sign": {"agree": 2, "disagree": 0}, "on_each_pair's_order": {"agree": 1, "disagree": 0}, "mean_difference": -0.026, "mean_absolute_difference_as_percent_of_the_mean_size": 4.8, "mean_absolute_difference_in_changes_between_members_as_percent_of_their_mean_size": 258.7}}}, {"quantity": "the work of separation, in J/m²", "methods_and_checks": [{"for": ["MgO"], "about": "DFT at 0 K in the DFT code, on the lowest form that a search with potentials found, but for any that was set aside. r²SCAN relaxed it, and HSE06 and PBEsol are single points, scaled to their own bulk volumes. The boundary has the crystal's own composition. The parted faces keep the boundary's repeat, or a small multiple of it, with no larger reconstruction, and may keep part of the boundary. A larger repeat or a further search may find a weaker cut. Too few measurements could be compared to pass or fail our energies of oxides' boundaries. The mean error of r²SCAN was 0.83 J/m² for 2 loosely measured polycrystals, MgO and Al₂O₃ (45% of their size). Two or three ordered boundaries stood for each."}, {"for": ["TiN"], "about": "DFT at 0 K in the DFT code, on the lowest form that a search with potentials found, but for any that was set aside. r²SCAN relaxed it, and PBEsol and RPBE are single points, scaled to their own bulk volumes. The boundary has the crystal's own composition. The parted faces keep the boundary's repeat, with no larger reconstruction, and may keep part of the boundary. A larger repeat or a further search may find a weaker cut. Our energies of conducting compounds' boundaries have no lab check, as we found no usable measurement."}], "members": [{"member": "MgO", "r²SCAN": 2.16, "HSE06": 1.92, "PBEsol": 2.02}, {"member": "TiN", "r²SCAN": 3.2, "PBEsol": 3.4, "RPBE": 2.39}], "agreement": {"margin": 0.04, "all methods": {"on_each_member's_sign": {"agree": 2, "disagree": 0}, "on_each_pair's_order": {"agree": 1, "disagree": 0}}, "PBEsol against r²SCAN": {"on_each_member's_sign": {"agree": 2, "disagree": 0}, "on_each_pair's_order": {"agree": 1, "disagree": 0}, "mean_difference": 0.03, "mean_absolute_difference_as_percent_of_the_mean_size": 6.3, "mean_absolute_difference_in_changes_between_members_as_percent_of_their_mean_size": 32.7}}}, {"quantity": "the excess volume, in Å³/Å²", "methods_and_checks": [{"for": ["MgO"], "about": "DFT at 0 K in the DFT code, on the lowest form that a search with potentials found, but for any that was set aside. r²SCAN relaxed it, and HSE06 and PBEsol are single points, scaled to their own bulk volumes. The boundary has the crystal's own composition. The parted faces keep the boundary's repeat, or a small multiple of it, with no larger reconstruction, and may keep part of the boundary. A larger repeat or a further search may find a weaker cut. Too few measurements could be compared to pass or fail our energies of oxides' boundaries. The mean error of r²SCAN was 0.83 J/m² for 2 loosely measured polycrystals, MgO and Al₂O₃ (45% of their size). Two or three ordered boundaries stood for each."}, {"for": ["TiN"], "about": "DFT at 0 K in the DFT code, on the lowest form that a search with potentials found, but for any that was set aside. r²SCAN relaxed it, and PBEsol and RPBE are single points, scaled to their own bulk volumes. The boundary has the crystal's own composition. The parted faces keep the boundary's repeat, with no larger reconstruction, and may keep part of the boundary. A larger repeat or a further search may find a weaker cut. Our energies of conducting compounds' boundaries have no lab check, as we found no usable measurement."}], "members": [{"member": "MgO", "r²SCAN": 0.61}, {"member": "TiN", "r²SCAN": 0.5}]}]}